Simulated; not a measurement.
{"formula": "Sr2InPuO6", "space_group": "P2_1/c", "property": "effective masses", "method": {"name": "r²SCAN without spin–orbit coupling or phonons, as the bare bands' conductivity masses, averaged over each edge's carriers at 300 K", "program": "The DFT code and BoltzTraP2 26.3.1"}, "notes": ["A carrier's mass is the harmonic mean over directions.", "The distance to the next band is the least at one k-point, among the states within 0.1 eV of the edge.", "A density-of-states mass is that of one band with both spins which would hold as many carriers.", "The moments are held in their order, which a real crystal may have lost at 300 K. Another order, even of nearly the same energy, can halve or double a heavy mass.", "Values are capped at 50 mₑ. A heavier mass is only rough, and the interpolation's noise can make it far too light.", "In reality an actinide's 5f bands are much changed by spin–orbit coupling and by correlation, which are left out, so the figures for any edge that is made of them are only a rough guide.", "Coordinates of k are in the reciprocal axes of the conventional cell.", "The remaining notes are on the crystal's structure and ground state.", "A partly filled 5f shell has several states in r²SCAN, and a calculation can end in one that is up to 0.1 eV per atom above the lowest, with another gap and another ranking of the magnetic orders.", "r²SCAN puts the filled 5f levels of plutonium too high and the empty ones too low, so the real gap may be much wider than r²SCAN's, as it was by 1.5 to 2 eV in our tests of three dioxides.", "r²SCAN can choose the wrong magnetic order, or give one to a crystal that really has none."], "caution": "Some of these results are doubtful; see the notes after them.", "values": {"electron_mass_mₑ": "over 50", "electron_masses_by_direction_mₑ": {"along b": "over 50", "at 6° from c": "over 50", "at 6° from the normal to the bc plane": "over 50"}, "electron_density_of_states_mass_mₑ": 18, "effective_density_of_conduction_states_at_300_K_per_cm3": 1.9e+21, "conduction_bottom_at": "zone-boundary point k = (0, 0.5, 0.5)", "distance_to_the_next_conduction_band_of_its_spin_eV": 0.0, "distance_to_the_conduction_bottom_of_the_other_spin_eV": 0.48, "hole_mass_mₑ": 4.9, "hole_masses_by_direction_mₑ": {"at 9° from the normal to the ab plane": 3.0, "along b": 5.6, "at 9° from a": 10}, "hole_density_of_states_mass_mₑ": 3.8, "effective_density_of_valence_states_at_300_K_per_cm3": 1.8e+20, "valence_top_at": "zone-boundary point k = (0.5, 0, 0)", "distance_to_the_next_valence_band_of_its_spin_eV": 0.0, "distance_to_the_valence_top_of_the_other_spin_eV": 0.98}, "structure": {"cell": {"a": 5.86, "b": 5.96, "c": 10.171, "beta": 125.01}, "sites": [["Sr", "4e", 0.239, 0.0424, 0.749], ["In", "2a", 0, 0, 0], ["Pu", "2d", 0.5, 0, 0.5], ["O", "4e", 0.1636, 0.2047, 0.4549], ["O", "4e", 0.2484, 0.711, 0.4521], ["O", "4e", 0.3401, 0.029, 0.2518]], "relaxed_in": "r²SCAN", "starting_structure": "a calculated one from the Alexandria database"}, "ground_state": {"method": "r²SCAN", "program": "dft", "energy_above_hull_meV_per_atom": 1, "magnetic_order": "ferromagnetic"}, "notes_on_the_results": {"notes": ["Electrons, whose edge lies at the zone-boundary point k = (0, 0.5, 0.5): 54 mₑ along b, 110 at 6° from c and 290 at 6° from the normal to the bc plane, with a harmonic mean of 96. Their density-of-states mass, that of one band with both spins which would hold as many carriers as all their valleys do, is 17.9 mₑ. Two bands of one spin meet at the edge, to within 5 meV. The other spin's edge lies about 0.48 eV higher.", "The gap of these bands, 1.20 eV, is well under HSE06's, 2.84, so their edges may be other states than the real ones, or have other shapes.", "The remaining notes are on the crystal's structure and ground state.", "The ground state's moments on plutonium are the spins alone, without the orbital moments that spin–orbit coupling brings. The real moments on plutonium, and their order, may be quite different, or they may vanish."], "on_the_method": {"known_error": "We have no test on magnets or on bands as narrow as its electrons' and holes', whose masses depend strongly on the functional, and whose real carriers often hop as small polarons."}}, "run_times": {"this_property": ["r²SCAN single point with band energies, 5 runs (20 atoms, 160 k-points, spin-polarised): from 4.1 min (bands at 63 k-points) to 11 min (bands at 320 k-points) on 16 vCPUs (Intel Xeon), summing to 34 min.", "BoltzTraP2, band interpolation and Boltzmann transport (20 atoms, 12 bands, 359 irreducible k-points): 6 s on 4 vCPUs (Intel Xeon).", "Together these used 9.1 vCPU-hours."]}}